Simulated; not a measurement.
{"formula": "Ca2Ga0.5Al1.5O5", "space_group": "Ima2", "property": "random alloy", "of": {"alloy": "Ca2(Ga1-xAlx)2O5", "x": 0.75}, "method": {"name": "r²SCAN on a special quasirandom cell of 126 atoms, at 0 K and without the entropy of mixing; the gap is HSE06's without spin–orbit coupling, self-consistent on one k-point, plus what a dense mesh adds in the end members, and with degenerate band edges averaged", "program": "The DFT code, and icet 4.0 for the arrangement", "known_error": "In our tests on crystals other than halides to which it gave 4 to 6 eV, HSE06 missed 14 measured band gaps by 0.4 eV on average, nearly always too narrow, and 28 edges of absorption by as much, either way; in 15 alloys, mostly of tetrahedral semiconductors, its bowing was 0.2 eV off on average."}, "notes": ["In our tests two codes' mixing energies differed by up to 1.3 meV per atom, which here would be 0.03 eV in the interaction parameter.", "The distances are means over each shared site's 4 or 6 nearest atoms.", "Ga is spread evenly over 2 kinds of site, though real atoms may prefer one.", "The formation energy is relative to fcc Ca, fcc Al, α-Ga and O₂ molecules."], "caution": "Some of these results are doubtful; see the notes after them.", "values": {"band_gap_eV": 4.97, "band_gap_with_spin_orbit_eV": 4.97, "gap_type": null, "valence_top_at": "Γ", "conduction_bottom_at": "Γ", "bowing_at_this_x_eV": 0.08, "end_members_gaps_in_this_structure_eV": {"Ca2Ga2O5": 4.02, "Ca2Al2O5": 5.3}, "mixing_energy_meV_per_atom": 1.0, "interaction_parameter_eV_per_shared_site": 0.025, "formation_energy_eV_per_atom": -3.138, "density_g_per_cm3": 3.79, "volume_Å3_per_atom": 11.47, "volume_above_vegards_law_percent": -0.1, "mean_nearest_neighbour_distances_Å": {"Ga–O": 1.93, "Al–O": 1.88}}, "structure": {"cell": {"a": 14.448, "b": 5.438, "c": 5.254}, "sites": [["Ca", "8c", 0.1071, 0.0252, 0], [{"Ga": 0.25, "Al": 0.75}, "4a", 0, 0, 0.4926], [{"Ga": 0.25, "Al": 0.75}, "4b", 0.25, 0.5732, 0.042], ["O", "4b", 0.25, 0.6319, 0.383], ["O", "8c", 0.011, 0.7473, 0.2438], ["O", "8c", 0.1409, 0.0589, 0.4751]], "relaxed_in": "r²SCAN", "starting_structure": "one between the relaxed Ca2Ga2O5 and Ca2Al2O5, both begun in the structure of Ca2Ga2O5, which is a calculated one from the Materials Project"}, "ground_state": {"method": "r²SCAN", "program": "dft", "energy_above_hull_meV_per_atom": 5}, "notes_on_the_results": {"notes": ["The direct and indirect gaps are too close to tell which is the smaller.", "Among measured and predicted phases the hull is of Ca2Al2O5 (Ima2) and Ca2GaAlO5 (Ima2), and lies 4 meV per atom below the end members in this structure, from which the mixing energy is taken.", "The structure is the supercell's average, in Ca2Ga2O5's symmetry, and the atoms lie up to 0.10 Å from its sites. A learned potential took the relaxation's first steps, and DFT finished it."]}, "run_times": {"this_property": ["r²SCAN single point, 2 runs (18 atoms): 25 s (48 k-points, spin-polarised) and 25 s (200 k-points) on 4 vCPUs (AMD EPYC).", "r²SCAN relaxation (18 atoms, 48 k-points, 5 steps): 21 s on 4 vCPUs (AMD EPYC).", "r²SCAN single point with band energies (18 atoms, 48 k-points, bands at 62 k-points): 15 s on 16 vCPUs (AMD EPYC).", "r²SCAN single point with band energies (18 atoms, 48 k-points, bands at 4 k-points): 12 s on 4 vCPUs (AMD EPYC).", "The learned potential PET-MAD, first guess at the structure, which DFT may not use (18 atoms): 16 s on 4 vCPUs (Intel Xeon).", "r²SCAN single point, 4 runs (18 atoms): from 23 s (56 k-points) to 28 s (72 k-points, spin-polarised) on 4 vCPUs (Intel Xeon), summing to 1.8 min.", "r²SCAN relaxation, 2 runs (4 steps): 10 s (18 atoms, 72 k-points) and 68 s (126 atoms, 2×2×2 k-mesh) on 16 vCPUs.", "r²SCAN single point with band energies, 2 runs: 16 s (18 atoms, 72 k-points, bands at 78 k-points) and 18 s (126 atoms, 1 k-point, bands at 2 k-points) on 16 vCPUs (Intel Xeon).", "r²SCAN single point with band energies, 3 runs (18 atoms): from 10 s (7 k-points, bands at 2 k-points) to 21 s (72 k-points, bands at 15 k-points) on 4 vCPUs (Intel Xeon), summing to 41 s.", "The learned potential PET-MAD, relaxations of the shaken end members, with the choice of their supercell (126 atoms): 68 s on 4 vCPUs (AMD EPYC).", "HSE06 single point with band energies, 4 runs (18 atoms, bands at 2 k-points): from 17 s (32 k-points) to 32 s (7 k-points) on 16 vCPUs (Intel Xeon), summing to 1.8 min.", "icet and the learned potential PET-MAD, search for a special quasirandom structure, and its relaxation to start DFT from (126 atoms): 81 s on 4 vCPUs (AMD EPYC).", "r²SCAN+SOC single point with band energies, 2 runs (18 atoms, 7 k-points, bands at 2 k-points): 25 to 30 s each on 4 vCPUs (Intel Xeon).", "HSE06 single point with unfolded bands (126 atoms, 1 k-point, bands at 2 k-points): 25 min on 16 vCPUs (Intel Xeon).", "Together these used 8.1 vCPU-hours.", "Its runs, timed or not, include those on its pure end members."]}}